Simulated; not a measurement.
{"material": "amorphous SiO₂/largely crystalline HfO₂ with an oxide layer of 50% Ge and 50% La, at 3.6×10¹⁴ cations/cm²", "family": "thinner and thicker dipole layers between amorphous silica and largely crystalline hafnia", "design": {"dopant": "La", "codopant": "Ge", "share": 50, "cations": 4}, "added_cations_1e14_per_cm2": {"Ge": 1.81, "La": 1.81}, "method": "Learned potentials made this structure. NEP89 quenched the two films, and PET-MAD relaxed them, and then, with every mass set to 25 u, melted the middle of the stack at 5000 K, held it at 3200 K for 4.5 ps, cooled it to 1400 K in 9 ps and then to 100 K, and relaxed it. r²SCAN at 500 eV (PAW, Γ point, dipole correction) then relaxed it for up to 12 steps, towards 0.12 eV/Å. Atoms tagged 0 stayed where the potentials put them, and those tagged 2 moved as one body. The undoped stacks' and crystalline oxides' values were calculated beforehand in the DFT code, with the same PAW files. A threshold shift is the vacuum step of a blank, which is the same stack with a layer of HfO₂, less this stack's. The blank's layer has as many cations as this one. What HSE06 adds to the blank is taken from a blank with eight. No cell was tested for whether bonds still join the silica to the hafnia.", "check_against_measurements": "At this dose the method failed its check. With La, Al and Y, mean shifts from the blank were 0.165 V off, where predicting no shift gives 0.166, though the three came out in the measured order. From the stack with no layer, which wasn't the check's zero, they were 0.05 V off. The measured values were interpolated or scaled from other doses, and the other elements and quantities are unchecked at this one. No measured shift was compared for Ge. Measured with La alone, in other stacks: −55 mV for each 10¹⁴/cm² (Suarez-Segovia et al., IEEE Electron Device Letters), and −0.35 V from a cap of unknown dose (Sato et al., VLSI Symposium 2008).", "limits": "There is no silicon channel, gate metal or fixed charge, and the layer was put at the interface by hand. The potentials have no explicit long-range electrostatics. PET-MAD's energies favour large dipoles more than r²SCAN's do, so it probably exaggerates differences between layers. The slab's free faces can set its gap. The melt's height is fixed by an assumed volume for each oxide, which the added thickness mostly repeats.", "note": "This is one small glass. Its step scatters from glass to glass by 0.6 to 1.2 V, depending on the layer, so only the mean of many is a prediction. A state's shares are as the DFT code divides it among the atoms, and another division would give other shares.", "zero_of_the_shifts": "The blank only adds HfO₂ to HfO₂, which should shift nothing, yet its vacuum step lies 0.21 ± 0.05 V from that of the stack with no layer, for an unknown cause. So the zero of these shifts is unsure by about that much, and those from the blank were mostly more negative than the measured ones.", "threshold_shift_of_all_cells_V": {"mean": -0.225, "standard_error": 0.069, "cells": 127, "mean_from_the_stack_with_no_layer": -0.007}, "r2SCAN": {"vacuum_step_hafnia_less_silica_eV": -2.115, "slab_gap_eV": 3.946, "highest_filled_state_shares": {"O": 0.95, "Si": 0.02, "Hf": 0.0, "Ge": 0.01, "La": 0.02}, "lowest_empty_state_shares": {"O": 0.53, "Si": 0.0, "Hf": 0.24, "Ge": 0.15, "La": 0.07}, "threshold_shift_V": 0.413, "largest_force_left_eV_per_angstrom": 0.061, "dopants": {"Ge": {"effective_coordination_number": 4.43, "oxygen_bond_angstrom": 1.8, "share_of_its_oxygens_on_Si": 0.11, "share_of_its_oxygens_on_Hf": 0.78}, "La": {"effective_coordination_number": 4.0, "oxygen_bond_angstrom": 2.373, "share_of_its_oxygens_on_Si": 0.4, "share_of_its_oxygens_on_Hf": 0.6}}, "Si_O_Si_bridges": 43, "oxygens_on_one_Si": 10, "O_O_bonds": 0}, "structure_from_the_learned_potentials": {"cell_angstrom": [10.5, 10.5, 28.0], "elements": "O Si Si O O Si Si O O Si O O Si O O O O O Si O O O O O O O O O Si O O Si O O O Si Si O O O Si O O O Si O O Si O O Si Si Si O Si O O O O Si O O Si Si Si O Si Si O O O O O O Hf O Hf Hf O O O O Hf Hf O Hf O O O O O O Hf Hf O O Hf Hf O O Hf O O Hf Hf O O O O Hf Hf O O Hf O O Hf O O O O O Hf O O Hf O Hf O Hf O O O O Hf O O O Hf O O O O Hf O Ge O La O O La O O O Ge", "tags": "01110100000101101000111101010101000000001111011110100011100101011101100111221122212122111222121122112212222111121121112212121211122222121122112111111111111", "positions_angstrom": [[0.079, 10.281, 7.802], [8.031, 1.777, 14.142], [6.821, 5.731, 10.176], [1.139, 3.887, 9.979], [1.404, 2.57, 7.598], [6.402, 3.733, 9.029], [5.028, 10.358, 7.166], [2.867, 2.865, 5.488], [10.083, 4.404, 7.821], [9.795, 4.608, 6.21], [2.537, 8.238, 8.57], [5.955, 6.116, 11.438], [1.362, 2.436, 5.976], [8.512, 7.909, 12.07], [5.313, 0.823, 11.171], [9.0, 10.304, 5.643], [7.843, 6.902, 9.766], [5.268, 10.115, 8.745], [1.043, 3.939, 8.398], [8.203, 4.44, 5.859], [8.886, 9.176, 9.549], [5.891, 5.296, 8.859], [0.54, 2.277, 11.987], [0.855, 8.911, 10.363], [4.459, 1.349, 6.862], [10.195, 10.244, 12.274], [0.972, 0.906, 5.586], [4.174, 9.041, 11.205], [0.024, 10.211, 6.164], [2.199, 4.485, 12.125], [4.045, 9.175, 6.633], [4.681, 2.308, 11.111], [6.815, 3.069, 7.642], [0.403, 8.743, 5.643], [2.076, 5.134, 8.003], [9.358, 0.05, 8.854], [3.682, 5.298, 8.225], [0.218, 3.483, 5.45], [10.279, 6.094, 5.76], [7.656, 1.917, 5.523], [3.676, 9.126, 12.78], [2.58, 8.698, 16.921], [8.264, 0.369, 15.034], [3.053, 2.206, 11.038], [0.621, 7.326, 6.383], [3.545, 5.248, 9.907], [4.982, 3.176, 12.46], [5.297, 9.909, 10.39], [6.655, 9.149, 10.736], [2.228, 7.192, 6.172], [0.806, 9.106, 11.979], [4.264, 2.882, 6.334], [7.805, 0.562, 6.388], [8.265, 0.832, 7.933], [9.86, 1.224, 11.709], [5.286, 2.847, 9.737], [7.532, 4.214, 10.133], [6.435, 10.212, 6.384], [4.238, 3.925, 7.591], [2.072, 5.095, 10.599], [4.31, 6.599, 7.471], [1.282, 6.471, 10.309], [3.308, 7.849, 7.181], [2.041, 2.787, 12.191], [1.167, 7.738, 9.28], [9.637, 1.096, 10.094], [7.058, 3.302, 6.071], [7.99, 8.294, 10.574], [2.161, 9.741, 12.651], [5.545, 3.432, 5.454], [0.199, 7.421, 7.968], [8.61, 1.71, 12.629], [7.078, 7.164, 18.183], [4.437, 5.986, 16.927], [4.317, 3.789, 21.025], [0.435, 3.791, 22.499], [6.042, 8.974, 18.418], [3.606, 0.158, 17.257], [5.732, 5.544, 20.542], [3.202, 5.538, 20.737], [2.877, 0.287, 22.547], [4.744, 1.089, 15.9], [6.98, 2.038, 22.125], [0.512, 5.522, 18.41], [8.454, 5.539, 20.737], [6.981, 9.037, 22.125], [2.539, 2.266, 13.627], [9.93, 0.19, 18.859], [4.231, 3.876, 15.247], [8.126, 7.287, 22.549], [5.686, 3.792, 22.497], [5.73, 2.041, 20.54], [3.325, 4.047, 17.092], [1.732, 9.036, 22.127], [6.414, 1.563, 14.046], [10.369, 2.002, 16.848], [1.731, 5.537, 22.128], [4.318, 7.289, 21.026], [0.567, 7.768, 12.84], [1.958, 0.191, 18.56], [1.731, 2.038, 22.125], [0.435, 0.291, 22.498], [1.99, 5.851, 16.733], [9.568, 3.788, 21.025], [9.567, 7.29, 21.025], [0.435, 7.293, 22.501], [0.48, 2.042, 20.541], [8.497, 3.043, 15.01], [7.799, 1.824, 17.522], [8.768, 7.486, 17.035], [5.82, 5.545, 18.414], [3.204, 9.038, 20.737], [4.544, 7.473, 18.86], [8.667, 3.533, 16.966], [8.127, 0.287, 22.548], [9.791, 3.789, 18.832], [9.008, 0.441, 17.017], [1.787, 3.955, 18.491], [2.876, 7.285, 22.55], [3.203, 2.04, 20.736], [7.709, 9.377, 17.302], [8.453, 9.039, 20.737], [6.107, 10.161, 15.009], [2.877, 3.788, 22.551], [1.876, 7.179, 18.846], [9.567, 0.289, 21.024], [4.721, 0.067, 18.845], [4.409, 2.211, 14.239], [2.728, 2.08, 17.152], [4.316, 0.289, 21.024], [5.685, 0.293, 22.498], [0.482, 5.543, 20.542], [8.453, 2.04, 20.735], [5.684, 7.292, 22.5], [0.868, 9.009, 18.514], [0.482, 9.042, 20.541], [9.652, 5.603, 16.892], [9.824, 7.368, 18.835], [6.982, 5.537, 22.127], [5.732, 9.042, 20.542], [5.151, 9.224, 16.646], [7.056, 4.53, 17.396], [8.127, 3.787, 22.549], [1.007, 2.054, 18.454], [6.674, 8.552, 14.105], [3.184, 7.118, 17.599], [9.136, 7.532, 14.972], [1.137, 7.623, 14.869], [3.544, 7.69, 13.55], [7.145, 5.893, 13.941], [5.002, 5.686, 13.362], [4.498, 10.217, 13.706], [4.468, 4.023, 18.731], [10.33, 8.923, 16.776], [7.923, 7.402, 13.664]]}, "structure_after_r2SCAN": {"cell_angstrom": [10.5, 10.5, 28.0], "elements": "O Si Si O O Si Si O O Si O O Si O O O O O Si O O O O O O O O O Si O O Si O O O Si Si O O O Si O O O Si O O Si O O Si Si Si O Si O O O O Si O O Si Si Si O Si Si O O O O O O Hf O Hf Hf O O O O Hf Hf O Hf O O O O O O Hf Hf O O Hf Hf O O Hf O O Hf Hf O O O O Hf Hf O O Hf O O Hf O O O O O Hf O O Hf O Hf O Hf O O O O Hf O O O Hf O O O O Hf O Ge O La O O La O O O Ge", "tags": "01110100000101101000111101010101000000001111011110100011100101011101100111221122212122111222121122112212222111121121112212121211122222121122112111111111111", "positions_angstrom": [[0.079, 10.281, 7.802], [8.13, 1.782, 13.904], [6.79, 5.781, 10.113], [1.112, 3.918, 9.983], [1.404, 2.57, 7.598], [6.412, 3.756, 9.01], [5.028, 10.358, 7.166], [2.867, 2.865, 5.488], [10.083, 4.404, 7.821], [9.795, 4.608, 6.21], [2.537, 8.238, 8.57], [5.985, 6.201, 11.402], [1.362, 2.436, 5.976], [8.596, 7.833, 11.918], [5.234, 0.814, 11.168], [9.0, 10.304, 5.643], [7.726, 6.982, 9.605], [5.268, 10.115, 8.745], [1.043, 3.939, 8.398], [8.203, 4.44, 5.859], [8.9, 9.186, 9.531], [5.83, 5.292, 8.848], [0.61, 2.293, 11.989], [0.878, 8.966, 10.31], [4.459, 1.349, 6.862], [10.255, 10.28, 12.234], [0.972, 0.906, 5.586], [4.204, 8.991, 11.165], [0.024, 10.211, 6.164], [2.207, 4.519, 12.122], [4.045, 9.175, 6.633], [4.686, 2.322, 11.032], [6.815, 3.069, 7.642], [0.403, 8.743, 5.643], [2.076, 5.134, 8.003], [9.358, 0.05, 8.854], [3.682, 5.298, 8.225], [0.218, 3.483, 5.45], [10.279, 6.094, 5.76], [7.656, 1.917, 5.523], [3.72, 9.092, 12.731], [2.868, 8.702, 16.672], [8.415, 0.378, 14.789], [3.061, 2.277, 10.963], [0.621, 7.326, 6.383], [3.536, 5.243, 9.905], [5.038, 3.202, 12.357], [5.306, 9.91, 10.374], [6.699, 9.233, 10.773], [2.228, 7.192, 6.172], [0.841, 9.13, 11.918], [4.264, 2.882, 6.334], [7.805, 0.562, 6.388], [8.265, 0.832, 7.933], [9.96, 1.247, 11.611], [5.336, 2.8, 9.674], [7.532, 4.283, 10.097], [6.435, 10.212, 6.384], [4.238, 3.925, 7.591], [2.06, 5.119, 10.588], [4.31, 6.599, 7.471], [1.287, 6.503, 10.309], [3.308, 7.849, 7.181], [2.101, 2.825, 12.17], [1.166, 7.754, 9.264], [9.762, 1.119, 10.014], [7.058, 3.302, 6.071], [7.97, 8.304, 10.498], [2.204, 9.707, 12.638], [5.545, 3.432, 5.454], [0.199, 7.421, 7.968], [8.648, 1.761, 12.385], [7.395, 7.19, 17.982], [4.779, 6.007, 16.628], [4.677, 3.803, 20.743], [0.795, 3.806, 22.218], [6.351, 8.992, 18.163], [3.902, 0.147, 17.024], [6.092, 5.558, 20.26], [3.563, 5.552, 20.455], [3.237, 0.301, 22.266], [5.097, 1.104, 15.76], [7.34, 2.052, 21.844], [0.854, 5.523, 18.135], [8.814, 5.553, 20.455], [7.341, 9.051, 21.844], [2.654, 2.281, 13.577], [10.253, 0.219, 18.563], [4.504, 3.837, 15.056], [8.486, 7.301, 22.267], [6.046, 3.806, 22.215], [6.09, 2.056, 20.258], [3.633, 4.031, 16.88], [2.092, 9.05, 21.845], [6.534, 1.505, 13.772], [10.672, 2.008, 16.525], [2.091, 5.552, 21.846], [4.678, 7.303, 20.744], [0.599, 7.755, 12.704], [2.267, 0.201, 18.314], [2.091, 2.052, 21.843], [0.796, 0.305, 22.217], [2.336, 5.813, 16.494], [9.928, 3.803, 20.743], [9.928, 7.304, 20.744], [0.795, 7.307, 22.22], [0.841, 2.056, 20.26], [8.644, 3.03, 14.764], [8.143, 1.862, 17.294], [9.045, 7.495, 16.822], [6.14, 5.57, 18.129], [3.564, 9.052, 20.455], [4.858, 7.472, 18.587], [8.977, 3.556, 16.68], [8.487, 0.301, 22.266], [10.116, 3.8, 18.541], [9.306, 0.463, 16.723], [2.107, 3.937, 18.263], [3.236, 7.299, 22.268], [3.563, 2.054, 20.454], [8.002, 9.413, 17.081], [8.813, 9.053, 20.455], [6.316, 10.116, 14.786], [3.237, 3.802, 22.269], [2.21, 7.179, 18.575], [9.927, 0.303, 20.742], [5.036, 0.082, 18.592], [4.558, 2.143, 14.083], [3.011, 2.075, 16.881], [4.676, 0.303, 20.742], [6.045, 0.307, 22.216], [0.842, 5.557, 20.261], [8.813, 2.054, 20.454], [6.045, 7.306, 22.219], [1.187, 9.012, 18.228], [0.842, 9.056, 20.259], [10.025, 5.642, 16.598], [10.166, 7.373, 18.58], [7.342, 5.552, 21.845], [6.092, 9.056, 20.26], [5.412, 9.189, 16.422], [7.4, 4.604, 17.101], [8.487, 3.802, 22.268], [1.296, 2.048, 18.157], [6.725, 8.443, 13.902], [3.511, 7.125, 17.316], [9.23, 7.566, 14.793], [1.328, 7.495, 14.659], [3.586, 7.651, 13.496], [7.344, 5.792, 13.823], [5.158, 5.671, 13.374], [4.555, 10.174, 13.653], [4.824, 4.031, 18.469], [10.605, 8.934, 16.514], [8.034, 7.333, 13.506]]}, "run_times": ["melt and quench of 2 cells with the learned potential PET-MAD, 64 runs (155 atoms): 2,180 to 5,433 s each on 4 vCPUs (AMD EPYC, Intel Xeon).", "r²SCAN relaxation, 128 runs (155 atoms): 104 to 811 s each on 16 vCPUs (AMD EPYC, Intel Xeon).", "HSE06 single point, 4 runs (155 atoms): 494 to 588 s each on 16 vCPUs (AMD EPYC)."]}